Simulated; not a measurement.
{"formula": "Ca3Cd4ZnO8", "space_group": "C2/m", "property": "electric field gradients and quadrupole couplings", "method": {"name": "r²SCAN", "program": "dft", "known_error": "In our tests on 74 crystals, 83 quadrupole couplings of various elements lay typically 10% from the measured ones, and within 25% four times in five, though small ones can be far off."}, "notes": ["The gradients are for atoms at rest. Vzz is the tensor's principal value of largest size. A coupling is the size of eQVzz/h, for the isotope's tabulated quadrupole moment Q (Stone, IAEA, INDC(NDS)-0833, 2021). A site's number counts its element's sites in the structure's order.", "The remaining notes are on the crystal's structure and ground state.", "The gap of an oxide of Zn, Cd, In or tetravalent Sn in r²SCAN is often half the real one."], "values": {"sites": {"Ca1": {"Vzz_1e21_V_per_m2": 1.85, "asymmetry": 0.77, "isotope": "43Ca", "quadrupole_coupling_size_MHz": 1.83, "highest_NQR_line_MHz": 0.367}, "Ca2": {"Vzz_1e21_V_per_m2": 0.83, "asymmetry": 0.31, "isotope": "43Ca", "quadrupole_coupling_size_MHz": 0.824, "highest_NQR_line_MHz": 0.175}, "Cd1": {"Vzz_1e21_V_per_m2": -12.3, "asymmetry": 0.06}, "Cd2": {"Vzz_1e21_V_per_m2": -4.25, "asymmetry": 0.05}, "Cd3": {"Vzz_1e21_V_per_m2": 1.43, "asymmetry": 0.21}, "Zn": {"Vzz_1e21_V_per_m2": 7.25, "asymmetry": 0.0, "Vzz_axis": "at 90° to its shortest bond (to O)", "isotope": "67Zn", "quadrupole_coupling_size_MHz": 21.4, "highest_NQR_line_MHz": 6.42}, "O1": {"Vzz_1e21_V_per_m2": 4.5, "asymmetry": 0.01, "isotope": "17O", "quadrupole_coupling_size_MHz": 2.78, "highest_NQR_line_MHz": 0.835}, "O2": {"Vzz_1e21_V_per_m2": -0.158, "asymmetry": 0.58, "isotope": "17O", "quadrupole_coupling_size_MHz": 0.098, "highest_NQR_line_MHz": 0.028}, "O3": {"Vzz_1e21_V_per_m2": 4.32, "asymmetry": 0.09, "isotope": "17O", "quadrupole_coupling_size_MHz": 2.67, "highest_NQR_line_MHz": 0.801}}}, "structure": {"cell": {"a": 11.456, "b": 6.626, "c": 6.593, "beta": 124.48}, "sites": [["Ca", "2a", 0, 0, 0], ["Ca", "4f", 0.25, 0.25, 0.5], ["Cd", "2c", 0, 0, 0.5], ["Cd", "2d", 0, 0.5, 0.5], ["Cd", "4e", 0.25, 0.25, 0], ["Zn", "2b", 0, 0.5, 0], ["O", "4i", 0.2385, 0, 0.7384], ["O", "4i", 0.2478, 0, 0.2496], ["O", "8j", 0.0006, 0.2684, 0.2329]], "relaxed_in": "r²SCAN", "starting_structure": "a calculated one from the Alexandria database"}, "ground_state": {"method": "r²SCAN", "program": "dft", "energy_above_hull_meV_per_atom": 46, "magnetic_order": "none"}, "run_times": {"this_property": ["r²SCAN single point with electric field gradients (16 atoms, 192 k-points): 12 s on 16 vCPUs (Intel Xeon)."]}}